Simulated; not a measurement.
{"formula": "RbNa2CrF6", "space_group": "P2_1/c", "property": "magnetic ground state among collinear orders", "method": {"name": "r²SCAN+U (U = 1 eV on Cr)", "program": "dft", "known_error": "On oxides and halides with a U in our tests, it told rightly whether a magnet has a net moment or is an antiferromagnet in 158 of 184, missed measured ordered moments by 0.3 μB on average, and gave an order to 10 of 11 that really have none. Its competing phases and elements may have used any of our builds. Put on one zero, their energies agreed within 0.13 meV per atom in nine of ten, but about one magnetic run in fifty ended in another state."}, "notes": ["The moments are spins alone, and a site's is that within a sphere whose radius is about 0.4 of its atom's shortest bond.", "In our tests on five chlorides and bromides, the gap in r²SCAN with a U was up to 1.5 eV too narrow. We have tested no fluoride, whose gap may be several eV too narrow."], "caution": "Some of these results are doubtful; see the notes after them.", "values": {"magnetic_order": "ferromagnetic", "kind_of_order_is_decided_in_this_method": false, "net_moment_μB_per_formula_unit": 3.0, "magnetisation_T": 0.24, "site_moments_μB": {"Cr": 2.4}}, "structure": {"cell": {"a": 5.859, "b": 5.91, "c": 10.191, "beta": 124.26}, "sites": [["Rb", "2a", 0, 0, 0], ["Na", "4e", 0.288, 0.0794, 0.7797], ["Cr", "2d", 0.5, 0, 0.5], ["F", "4e", 0.1373, 0.0499, 0.3094], ["F", "4e", 0.3561, 0.6258, 0.1132], ["F", "4e", 0.4707, 0.2013, 0.0585]], "relaxed_in": "r²SCAN+U (U = 1 eV on Cr)", "starting_structure": "a calculated one from the Alexandria database"}, "ground_state": {"method": "r²SCAN+U", "program": "dft", "energy_above_hull_meV_per_atom": 72}, "notes_on_the_results": {"notes": ["The lowest orders that were compared lie within 1 meV per magnetic atom of each other, so in this method the crystal would order only below about 10 K, if at all, unless other pairs of spins couple more strongly.", "The magnetic order is undecided, since the lowest states are too close to rank with confidence. One of them has opposed spins and no net moment, and the values are for another.", "This is the lowest state found from nine collinear starts. With the full k-points, and relaxed only where that promised a gain, the best other state, in which the share of Cr–Cr pairs that are opposed is none at 5.86 Å, all at 5.89 Å and none at 5.91 Å, lies within 0.1 meV per Cr of it. An order that turns over less often, as with two layers up and two down, or unevenly, as with one spin in four, lies closer to parallel spins, at 0.0 meV per Cr with the full k-points, but isn't counted as the best other state."]}}